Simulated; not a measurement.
{"formula": "HgCdSnSe4", "space_group": "I-4", "property": "band gap", "method": {"name": "HSE06, without phonons or spin–orbit coupling, but for the values that name the coupling", "program": "dft", "known_error": "In our tests on 150 semiconductors to which it gave 1 to 4 eV, HSE06 missed the measured gap by 0.3 eV on average, and was up to about 1 eV too narrow in ionic ones."}, "notes": ["The change that spin–orbit coupling makes to the gap is from HSE06 made self-consistent with it.", "In our tests on 16 gaps under 4 eV, HSE06 with the coupling was 0.2 eV narrower than measured on average, and it can be 1 eV narrower in an ionic crystal."], "structure": {"cell": {"a": 5.83, "c": 11.61}, "sites": [["Hg", "2a", 0, 0, 0], ["Cd", "2c", 0, 0.5, 0.25], ["Sn", "2b", 0, 0, 0.5], ["Se", "8g", 0.2099, 0.2697, 0.637]], "relaxed_in": "r²SCAN+rVV10", "starting_structure": "a calculated one from the Open Quantum Materials Database"}, "values": {"band_gap_eV": 1.28, "gap_type": "direct", "valence_top_at": "Γ", "conduction_bottom_at": "Γ", "least_direct_gap_eV": 1.28, "band_gap_with_spin_orbit_eV": 1.14, "least_direct_gap_with_spin_orbit_eV": 1.14}, "ground_state": {"method": "r²SCAN+rVV10", "program": "dft", "energy_above_hull_meV_per_atom": 14, "band_gap_eV": 0.81, "band_gap_with_spin_orbit_eV": 0.7, "magnetic_order": "none"}, "run_times": {"this_property": ["HSE06 single point with band energies (7 atoms, 75 k-points, bands at 2 k-points): 65 s on 16 vCPUs (Intel Xeon).", "HSE06 single point (7 atoms, 16 k-points): 7 s on 16 vCPUs (Intel Xeon).", "HSE06+SOC single point (7 atoms, 16 k-points): 37 s on 16 vCPUs (Intel Xeon).", "Together these used 29 vCPU-minutes."]}}